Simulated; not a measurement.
{"formula": "C6H3ClN3S2Se2", "space_group": "P2_12_12_1", "property": "orbital make-up of the electronic states", "method": {"name": "r²SCAN+rVV10, with Löwdin's projections of the states", "program": "our DFT code", "known_error": "In our tests on 61 crystals, our DFT code and VASP agreed within 0.05 eV on a centre and 1 point on a share nine times in ten, but another choice of orbitals often changes a share by 10 to 60% of itself, and typically moves a centre by 0.1 eV, or by 0.3 for an early metal's d and 0.7 for a metal's p."}, "notes": ["Our DFT code projects the states on free atoms' orbitals, made orthogonal by Löwdin's method, and our own script averages over energy, so counts and shares are approximate.", "A shell's centre is the mean energy of the middle 80% of its filled states, over all its element's atoms, and its marks are the means around their 10% and 90% points. Its count includes its share of the bonds, so a formally empty shell has one too.", "Energies are from the valence-band top, and states are counted down to −12 eV. A shell may have gaps between its marks, so its centre is a mean and needn't be a level. Weight in a distant band can pull a mark far out, and the centre too.", "The shares of the highest filled and the lowest empty state are means over any states that are degenerate with them. Those within 0.3 eV can differ, since a flatter band nearby can outweigh that state.", "The rest of the states lies in shells that aren't named, such as most elements' outer s, or in no orbital, as between the atoms.", "These states are calculated without spin–orbit coupling, which would split Se 4p.", "The remaining notes are on the crystal's structure and ground state.", "r²SCAN+rVV10 can choose the wrong magnetic order, or give one to a crystal that really has none."], "caution": "Some of these results are doubtful; see the notes after them.", "structure": {"cell": {"a": 4.121, "b": 14.904, "c": 15.939}, "sites": [["C", "4a", 0.0155, 0.0951, 0.3045], ["C", "4a", 0.0613, 0.8623, 0.4576], ["C", "4a", 0.1291, 0.5174, 0.0659], ["C", "4a", 0.1338, 0.5958, 0.1177], ["C", "4a", 0.1845, 0.0201, 0.2778], ["C", "4a", 0.2066, 0.9429, 0.3307], ["H", "4a", 0.0344, 0.3059, 0.0785], ["H", "4a", 0.0817, 0.3728, 0.986], ["H", "4a", 0.1866, 0.1515, 0.9741], ["N", "4a", 0.0452, 0.9434, 0.4068], ["N", "4a", 0.1248, 0.128, 0.8096], ["N", "4a", 0.2127, 0.487, 0.4948], ["Se", "4a", 0.112, 0.9902, 0.6735], ["Se", "4a", 0.1463, 0.3047, 0.5727], ["S", "4a", 0.0518, 0.6272, 0.7831], ["S", "4a", 0.0264, 0.3956, 0.4619], ["Cl", "4a", -0.0113, 0.1881, 0.2406]], "relaxed_in": "r²SCAN+rVV10", "starting_structure": "a measured one from the Crystallography Open Database"}, "values": {"filled_shells": {"C 2p": {"electrons_per_atom": 2.4, "centre_eV": -6.98, "lower_mark_eV": -10.9, "upper_mark_eV": -3.0}, "H 1s": {"electrons_per_atom": 0.6, "centre_eV": -6.97, "lower_mark_eV": -10.0, "upper_mark_eV": -4.7}, "N 2p": {"electrons_per_atom": 3.3, "centre_eV": -5.55, "lower_mark_eV": -9.6, "upper_mark_eV": -2.1}, "Se 4p": {"electrons_per_atom": 3.7, "centre_eV": -4.41, "lower_mark_eV": -7.9, "upper_mark_eV": -1.7}, "S 3p": {"electrons_per_atom": 3.6, "centre_eV": -4.75, "lower_mark_eV": -8.3, "upper_mark_eV": -1.0}, "Cl 3p": {"electrons_per_atom": 5.0, "centre_eV": -5.29, "lower_mark_eV": -8.4, "upper_mark_eV": -3.4}}, "shares_within_0.3_eV_of_the_valence_band_top_percent": {"Se 4p": 28, "C 2p": 27, "S 3p": 23, "N 2p": 18, "the rest": 4}, "shares_within_0.3_eV_of_the_conduction_band_bottom_percent": {"C 2p": 28, "Se 4p": 25, "S 3p": 22, "N 2p": 20, "the rest": 5}, "shares_of_the_highest_filled_state_percent": {"C 2p": 27, "Se 4p": 27, "N 2p": 23, "S 3p": 20, "the rest": 3}, "shares_of_the_lowest_empty_state_percent": {"C 2p": 29, "Se 4p": 28, "S 3p": 24, "N 2p": 14, "the rest": 5}}, "ground_state": {"method": "r²SCAN+rVV10", "program": "our DFT code", "energy_above_hull_meV_per_atom": 355, "magnetic_order": "antiferromagnetic"}, "notes_on_the_results": {"notes": ["What a shell has below the lowest energy that is counted, as in the 2s bands of N, O and F, is left out, so its count can be short. That limit may run through a band here, so the marks and centres of C 2p and H 1s may depend on it.", "The remaining notes are on the crystal's structure and ground state.", "Another structure of this formula, in space group P2_1/c, made of separate C₆H₃N₃Se₂S₂Cl molecules whose atoms are bonded differently, lies 14 meV per atom below the crystal.", "Each spin is spread over several atoms or lies between them. The spin density's absolute value adds up to 1.34 μB per formula unit, and the moments within atomic spheres, without their signs, to 0.49. The state that counts as parallel spins has a net moment of 1.00 μB per formula unit, though part of that state's own spin density is opposed, so that its absolute value adds up to 1.43.", "In r²SCAN+rVV10, a gap as narrow as this crystal's is often half the real one, or less."]}, "run_times": {"this_property": ["Our DFT code, r²SCAN+rVV10 single point with density of states (68 atoms, 63 k-points, 224-point k-mesh for the density of states, spin-polarised): 24 min on 16 vCPUs (Intel Xeon)."]}}